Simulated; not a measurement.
{"formula": "La3Ni4Al2", "space_group": "C2/m", "property": "relaxed structure and formation energy", "method": {"name": "r²SCAN", "program": "dft", "known_error": "On alloys and other crystals with few anions or none in our tests, it missed measured formation enthalpies by 0.05 eV per atom and volumes by 1.5% on average. Its competing phases and elements may have used any of our builds. Put on one zero, their energies agreed within 0.13 meV per atom in nine of ten, but about one magnetic run in fifty ended in another state."}, "notes": ["A learned potential took the relaxation's first steps, and DFT finished it. No distortion of lower symmetry was looked for, except any that an order of spins or orbitals brings, so the crystal may be unstable against one.", "The hull is built from a list of measured and predicted phases of these elements, in the same method. Most of those were relaxed by a learned potential and then loosely by DFT, which in a few left the potential's cell as it was.", "In our tests the cohesive energies of 22 transition metals missed by 0.4 eV per atom on average, and a compound carries its elements' errors in proportion.", "The states at the Fermi level are averaged over about 0.1 eV.", "A label such as La1 counts that element's sites, in the structure's order.", "The formation energy is relative to double hcp La, ferromagnetic fcc Ni and fcc Al.", "Our list of phases has no other structure of this formula, so none was compared."], "values": {"formation_energy_eV_per_atom": -0.452, "energy_above_hull_meV_per_atom": 6, "cohesive_energy_eV_per_atom": 4.63, "band_gap_eV": 0.0, "states_at_fermi_level_per_eV_per_atom": 0.75, "unenhanced_sommerfeld_coefficient_mJ_per_K2_per_mol_of_atoms": 1.76, "density_g_per_cm3": 6.55, "volume_Å3_per_atom": 19.87, "magnetic_order": "none", "dimensions_of_bonding": 3, "is_polar": false, "nearest_neighbours_Å": {"Ni–Al": 2.43, "La–Ni": 2.86}, "neighbours": {"La1": "8 Ni (2 at 2.86, 2 at 3.20 and 4 at 3.29 Å), 6 Al (4 at 3.42 and 2 at 3.52 Å) and 4 La at 3.86 Å", "La2": "6 Ni at 2.86 to 3.08 Å, 4 Al (1 at 3.24, 1 at 3.36 and 2 at 3.41 Å) and 5 La (1 at 3.43, 2 at 3.70 and 2 at 3.86 Å)", "Ni1": "2 Al at 2.56 Å, 2 Ni at 2.62 and 2.77 Å and 6 La at 3.02 to 3.20 Å", "Ni2": "3 Al (2 at 2.43 and 1 at 2.44 Å), 3 Ni (2 at 2.59 and 1 at 2.62 Å) and 4 La (2 at 2.86 and 2 at 3.29 Å)", "Al": "5 Ni (2 at 2.43, 1 at 2.44 and 2 at 2.56 Å) and 7 La at 3.24 to 3.52 Å [icosahedron]"}, "lowest_mixture_of_other_formulas": [{"formula": "LaNi2Al", "space_group": "R-3m", "share_of_atoms": 0.444, "formation_energy_eV_per_atom": -0.5, "structure_is_from": "Alexandria"}, {"formula": "LaNiAl", "space_group": "C2/m", "share_of_atoms": 0.333, "formation_energy_eV_per_atom": -0.532, "structure_is_from": "OQMD"}, {"formula": "LaNi", "space_group": "Cmcm", "share_of_atoms": 0.222, "formation_energy_eV_per_atom": -0.264, "structure_is_from": "the Materials Project"}], "energy_above_that_mixture_meV_per_atom": 6}, "structure": {"cell": {"a": 10.344, "b": 4.234, "c": 8.251, "beta": 98.16}, "sites": [["La", "2a", 0, 0, 0], ["La", "4i", 0.3766, 0, 0.6184], ["Ni", "4i", 0.0878, 0, 0.643], ["Ni", "4i", 0.2574, 0, 0.911], ["Al", "4i", 0.3222, 0, 0.2075]], "relaxed_in": "r²SCAN", "before_relaxation": {"source": "a calculated one from the Alexandria database", "space_group": "C2/m", "cell": {"a": 10.327, "b": 4.236, "c": 8.348, "beta": 98.32}, "sites": [["La", "2a", 0, 0, 0], ["La", "4i", 0.3756, 0, 0.6195], ["Ni", "4i", 0.0867, 0, 0.6398], ["Ni", "4i", 0.259, 0, 0.9122], ["Al", "4i", 0.3224, 0, 0.2095]]}}, "notes_on_the_results": {"notes": ["The relaxed crystal is itself among the listed phases, one built by analogy with a form of La₃Ni₄Ga₂.", "No lower state came from starting with parallel or opposed spins."]}, "run_times": {"relaxation_and_ground_state": ["The learned potential PET-OMat, first guess at the structure, which DFT may not use (9 atoms): 12 s on 4 vCPUs (AMD EPYC).", "r²SCAN single point, 3 runs (9 atoms): from 15 s (240 k-points, light settings) to 25 s (60 k-points, spin-polarised) on 4 vCPUs (AMD EPYC), summing to 57 s.", "r²SCAN single point, 9 runs: from 10 s (9 atoms, 200 k-points, spin-polarised, light settings) to 21 s (18 atoms, 120 k-points, spin-polarised, light settings) on 16 vCPUs (AMD EPYC), summing to 2.1 min.", "r²SCAN relaxation, 2 runs (9 atoms, 5 steps): 15 s (225 k-points) and 22 s (480 k-points) on 16 vCPUs (AMD EPYC).", "r²SCAN single point with band energies (9 atoms, 288 k-points, bands at 348 k-points): 19 s on 16 vCPUs (AMD EPYC).", "Together these used 53 vCPU-minutes."]}}